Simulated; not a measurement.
{"formula": "Pt2Se3S", "space_group": "P-3m1", "property": "orbital make-up of the electronic states", "method": {"name": "r²SCAN+rVV10, with Löwdin's projections of the states", "program": "our DFT code", "known_error": "In our tests on 61 crystals, our DFT code and VASP agreed within 0.05 eV on a centre and 1 point on a share nine times in ten, but another choice of orbitals often changes a share by 10 to 60% of itself, and typically moves a centre by 0.1 eV, or by 0.3 for an early metal's d and 0.7 for a metal's p."}, "notes": ["Our DFT code projects the states on free atoms' orbitals, made orthogonal by Löwdin's method, and our own script averages over energy, so counts and shares are approximate.", "A shell's centre is the mean energy of the middle 80% of its filled states, over all its element's atoms, and its marks are the means around their 10% and 90% points. Its count includes its share of the bonds, so a formally empty shell has one too.", "Energies are from the valence-band top, and states are counted down to −12 eV, or −17 for Se 4p and S 3p. A shell may have gaps between its marks, so its centre is a mean and needn't be a level. Weight in a distant band can pull a mark far out, and the centre too.", "The shares of the highest filled and the lowest empty state are means over any states that are degenerate with them. Those within 0.3 eV can differ, since a flatter band nearby can outweigh that state.", "The rest of the states lies in shells that aren't named, such as most elements' outer s, or in no orbital, as between the atoms. Most metals' empty p shells aren't projected on, so their neighbours' counts and shares take in part of that weight.", "These states are calculated without spin–orbit coupling, which would split Pt 5d and Se 4p."], "caution": "The crystal's structure or ground state is in some doubt; see the notes after the results.", "structure": {"cell": {"a": 7.353, "c": 5.3}, "sites": [["Pt", "1a", 0, 0, 0], ["Pt", "3e", 0.5, 0, 0], ["Se", "6i", 0.166, 0.834, 0.2529], ["S", "2d", "1/3", "2/3", 0.7886]], "relaxed_in": "r²SCAN+rVV10", "starting_structure": "a calculated one from the Alexandria database"}, "values": {"filled_shells": {"Pt 5d": {"electrons_per_atom": 8.4, "centre_eV": -4.57, "lower_mark_eV": -6.6, "upper_mark_eV": -2.3}, "Se 4p": {"electrons_per_atom": 4.3, "centre_eV": -3.96, "lower_mark_eV": -6.8, "upper_mark_eV": -1.3}, "S 3p": {"electrons_per_atom": 4.4, "centre_eV": -4.26, "lower_mark_eV": -7.1, "upper_mark_eV": -1.5}}, "shares_within_0.3_eV_of_the_valence_band_top_percent": {"Se 4p": 73, "S 3p": 21, "Pt 5d": 4, "the rest": 3}, "shares_within_0.3_eV_of_the_conduction_band_bottom_percent": {"Se 4p": 42, "Pt 5d": 38, "S 3p": 10, "the rest": 9}, "shares_of_the_highest_filled_state_percent": {"Se 4p": 77, "S 3p": 21, "the rest": 2}, "shares_of_the_lowest_empty_state_percent": {"Pt 5d": 43, "Se 4p": 35, "S 3p": 10, "the rest": 12}}, "ground_state": {"method": "r²SCAN+rVV10", "program": "our DFT code", "energy_above_hull_meV_per_atom": 4, "magnetic_order": "none"}, "notes_on_the_results": {"notes": ["The remaining notes are on the crystal's structure and ground state.", "In r²SCAN+rVV10, a gap as narrow as this crystal's is often half the real one, or less."]}, "run_times": {"this_property": ["Our DFT code, r²SCAN+rVV10 single point with density of states (12 atoms, 150 k-points, 891-point k-mesh for the density of states): 20 s on 16 vCPUs (AMD EPYC)."]}}